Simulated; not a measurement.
{"material": "amorphous SiO₂/largely crystalline HfO₂ with an oxide layer of 50% Nb and 50% P", "family": "dipole layers between amorphous silica and largely crystalline hafnia", "design": {"dopant": "P", "codopant": "Nb", "share": 50}, "added_cations_1e14_per_cm2": {"Nb": 3.63, "P": 3.63}, "method": "Learned potentials made this structure. NEP89 quenched the two films, and PET-MAD relaxed them, and then, with every mass set to 25 u, melted the middle of the stack at 5000 K, held it at 3200 K for 4.5 ps, cooled it to 1400 K in 9 ps and then to 100 K, and relaxed it. r²SCAN at 500 eV (PAW, Γ point, dipole correction) then relaxed it for up to 12 steps, towards 0.12 eV/Å. Atoms tagged 0 stayed where the potentials put them, and those tagged 2 moved as one body. The undoped stacks' and crystalline oxides' values were calculated beforehand in the DFT code, with the same PAW files. A threshold shift is the vacuum step of a blank, which is the same stack with a layer of HfO₂, less this stack's. In trials with P alone, no chain of bonds joined the silica to the hafnia in 3 of 16 cells. The shift of such a cell is that of two separate faces with the oxide between them, and not of a bonded gate stack.", "check_against_measurements": "This method missed its check: for six elements, differences between mean shifts were 0.32 V off, where 0.25 was allowed and predicting no change gives 0.44. That supports a large change's direction, and not its size. The other quantities are unchecked. No measured shift was compared for Nb. No measured shift was compared for P.", "limits": "There is no silicon channel, gate metal or fixed charge, and the layer was put at the interface by hand. The potentials have no explicit long-range electrostatics. PET-MAD's energies favour large dipoles more than r²SCAN's do, so it probably exaggerates differences between layers. The slab's free faces can set its gap. The melt's height is fixed by an assumed volume for each oxide, which the added thickness mostly repeats.", "note": "This is one small glass. Its step scatters from glass to glass by 0.6 to 1.2 V, depending on the layer, so only the mean of many is a prediction. A state's shares are as the DFT code divides it among the atoms, and another division would give other shares.", "zero_of_the_shifts": "The blank only adds HfO₂ to HfO₂, which should shift nothing, yet its vacuum step lies 0.26 ± 0.05 V from that of the stack with no layer, for an unknown cause. So the zero of these shifts is unsure by about that much, and those from the blank were mostly more negative than the measured ones.", "threshold_shift_of_all_cells_V": {"mean": -0.368, "standard_error": 0.099, "cells": 125, "mean_from_the_stack_with_no_layer": -0.098}, "r2SCAN": {"vacuum_step_hafnia_less_silica_eV": -1.174, "slab_gap_eV": 3.237, "highest_filled_state_shares": {"Si": 0.0, "O": 0.95, "Hf": 0.05, "Nb": 0.01, "P": 0.0}, "lowest_empty_state_shares": {"Si": 0.0, "O": 0.31, "Hf": 0.1, "Nb": 0.58, "P": 0.01}, "threshold_shift_V": 0.322, "largest_force_left_eV_per_angstrom": 0.088, "dopants": {"Nb": {"effective_coordination_number": 4.51, "oxygen_bond_angstrom": 1.914, "share_of_its_oxygens_on_Si": 0.11, "share_of_its_oxygens_on_Hf": 0.58}, "P": {"effective_coordination_number": 3.97, "oxygen_bond_angstrom": 1.545, "share_of_its_oxygens_on_Si": 0.0, "share_of_its_oxygens_on_Hf": 0.69}}, "Si_O_Si_bridges": 45, "oxygens_on_one_Si": 6, "O_O_bonds": 0}, "structure_from_the_learned_potentials": {"cell_angstrom": [10.5, 10.5, 30.0], "elements": "Si O Si O O O O O O Si O O O O Si Si O Si O Si O O O O Si O Si Si O O Si O O Si Si Si O O O Si O Si O O O Si Si Si Si O O O O O O O O O O O Si Si O O Si O O Si O O O O O O O Hf Hf O O Hf O O O Hf O O Hf O Hf O O Hf O Hf O O Hf Hf O O Hf O O Hf O O O O Hf Hf Hf O O O O O Hf O Hf O O O O O O O O Hf Hf O O O Hf Hf Hf O O O O O O Hf Hf O O Nb O P O P Nb O P O O O O O O O O O P Nb O O O O Nb O O O", "tags": "0001010000110101000111100111100111110110010100100001100100011101111000111121211111212121212121111122121121212222111221222221121112212212122212221111111111111111111111111111", "positions_angstrom": [[9.522, 5.212, 6.334], [1.116, 10.161, 7.544], [8.882, 2.516, 6.327], [2.133, 9.702, 11.485], [2.77, 6.05, 5.501], [2.991, 3.972, 14.301], [8.828, 3.955, 5.55], [6.67, 3.954, 8.9], [2.35, 8.626, 5.619], [1.227, 9.735, 5.954], [0.571, 7.809, 12.389], [9.881, 5.328, 12.33], [7.623, 1.512, 6.06], [4.572, 8.409, 9.855], [9.323, 7.994, 6.273], [3.372, 4.431, 9.08], [2.025, 3.406, 5.239], [4.542, 7.228, 8.784], [2.175, 1.933, 7.29], [3.126, 0.334, 10.885], [8.481, 1.23, 10.451], [0.805, 1.764, 9.5], [2.647, 1.804, 11.4], [5.944, 7.46, 7.966], [6.15, 8.318, 6.586], [4.657, 10.458, 11.296], [9.709, 6.93, 12.26], [10.058, 7.997, 9.427], [2.949, 0.335, 9.27], [8.635, 5.38, 7.701], [1.447, 2.0, 5.832], [6.991, 9.578, 10.268], [6.16, 2.287, 10.831], [6.5, 0.835, 14.14], [9.511, 3.982, 11.562], [1.505, 2.709, 10.656], [1.71, 0.561, 5.111], [4.254, 3.112, 9.31], [3.425, 8.85, 18.939], [3.375, 7.465, 6.07], [9.518, 6.581, 5.491], [7.532, 1.901, 11.587], [7.717, 8.217, 6.166], [4.238, 5.775, 9.441], [3.365, 7.484, 7.695], [2.111, 4.739, 6.215], [1.69, 8.172, 11.294], [8.258, 4.146, 8.676], [6.875, 0.624, 7.226], [3.033, 4.495, 7.51], [9.944, 7.774, 7.78], [7.239, 0.807, 12.714], [0.327, 3.061, 11.673], [5.924, 9.937, 6.678], [8.842, 2.826, 7.925], [9.665, 9.524, 9.794], [4.935, 7.755, 5.614], [0.576, 4.932, 6.713], [10.242, 9.147, 5.585], [1.133, 7.829, 9.805], [8.297, 10.336, 9.668], [5.778, 2.683, 9.32], [5.98, 1.523, 8.218], [9.237, 7.198, 10.661], [5.567, 9.181, 10.869], [9.076, 4.32, 10.043], [9.061, 7.222, 13.736], [1.67, 0.915, 8.442], [10.326, 1.927, 5.955], [8.086, 10.448, 8.071], [2.078, 4.108, 10.016], [2.916, 7.153, 11.606], [4.818, 1.106, 21.262], [1.244, 3.425, 20.562], [1.272, 4.702, 24.884], [10.026, 2.289, 20.68], [8.277, 6.147, 23.354], [1.366, 8.826, 20.959], [10.04, 0.963, 19.178], [4.671, 10.378, 19.507], [7.176, 1.85, 15.172], [7.681, 3.847, 20.421], [6.52, 2.311, 22.878], [6.686, 2.105, 17.079], [1.265, 2.258, 24.821], [9.951, 4.934, 15.993], [3.02, 3.554, 24.46], [8.744, 9.176, 21.048], [6.522, 3.561, 24.464], [0.878, 0.917, 21.247], [4.775, 9.952, 24.881], [1.262, 5.174, 19.529], [10.018, 7.554, 22.863], [3.089, 7.724, 20.731], [8.32, 1.279, 21.257], [8.016, 0.653, 17.417], [3.877, 2.399, 15.366], [6.586, 2.231, 20.758], [6.525, 10.281, 23.067], [8.278, 9.959, 24.878], [3.248, 2.618, 20.662], [3.025, 5.025, 23.069], [1.096, 7.452, 16.245], [6.832, 8.546, 20.928], [10.021, 10.28, 23.057], [6.452, 9.472, 19.271], [3.02, 2.304, 22.873], [6.032, 1.627, 18.955], [4.775, 0.896, 23.358], [10.025, 8.808, 24.447], [1.272, 0.892, 23.346], [10.013, 2.308, 22.867], [3.34, 5.825, 17.011], [9.187, 8.9, 16.227], [2.13, 6.877, 18.948], [8.273, 2.266, 24.83], [4.775, 6.143, 23.357], [7.457, 6.716, 20.596], [3.026, 8.806, 24.451], [6.535, 7.559, 22.872], [3.028, 7.552, 22.868], [3.027, 10.277, 23.06], [4.769, 4.704, 24.889], [5.341, 5.394, 18.485], [4.657, 6.316, 21.186], [1.274, 7.511, 24.816], [5.008, 3.624, 20.805], [9.7, 7.047, 15.633], [6.166, 5.268, 20.29], [8.284, 7.515, 24.829], [6.524, 5.032, 23.075], [3.176, 1.284, 19.342], [8.272, 0.9, 23.352], [1.274, 6.138, 23.35], [4.484, 9.852, 15.19], [4.768, 2.261, 24.834], [4.713, 8.998, 21.087], [4.78, 7.512, 24.827], [8.274, 4.709, 24.885], [10.023, 5.026, 23.064], [1.502, 6.117, 21.21], [6.53, 8.809, 24.457], [10.02, 3.555, 24.456], [1.276, 9.952, 24.871], [3.097, 4.261, 18.958], [4.324, 7.166, 12.818], [8.269, 3.184, 12.224], [9.085, 4.873, 17.271], [4.123, 8.346, 16.45], [4.087, 4.794, 17.818], [10.389, 9.759, 20.442], [8.028, 3.757, 17.333], [1.747, 0.735, 16.297], [2.264, 2.097, 16.749], [6.372, 9.805, 14.697], [5.362, 3.746, 14.473], [0.204, 0.839, 16.12], [4.616, 3.581, 17.017], [5.807, 8.061, 12.048], [10.028, 4.722, 18.541], [3.737, 8.603, 13.768], [10.211, 9.006, 18.708], [4.312, 4.689, 13.919], [2.588, 7.893, 17.335], [1.933, 9.963, 17.138], [8.512, 6.32, 17.233], [4.437, 5.094, 12.432], [4.866, 1.165, 13.99], [9.594, 10.278, 17.366], [2.604, 0.547, 14.993], [4.404, 6.143, 14.526], [4.946, 0.976, 16.553]]}, "structure_after_r2SCAN": {"cell_angstrom": [10.5, 10.5, 30.0], "elements": "Si O Si O O O O O O Si O O O O Si Si O Si O Si O O O O Si O Si Si O O Si O O Si Si Si O O O Si O Si O O O Si Si Si Si O O O O O O O O O O O Si Si O O Si O O Si O O O O O O O Hf Hf O O Hf O O O Hf O O Hf O Hf O O Hf O Hf O O Hf Hf O O Hf O O Hf O O O O Hf Hf Hf O O O O O Hf O Hf O O O O O O O O Hf Hf O O O Hf Hf Hf O O O O O O Hf Hf O O Nb O P O P Nb O P O O O O O O O O O P Nb O O O O Nb O O O", "tags": "0001010000110101000111100111100111110110010100100001100100011101111000111121211111212121212121111122121121212222111221222221121112212212122212221111111111111111111111111111", "positions_angstrom": [[9.522, 5.212, 6.334], [1.116, 10.161, 7.544], [8.882, 2.516, 6.327], [2.103, 9.637, 11.482], [2.77, 6.05, 5.501], [2.905, 4.12, 14.128], [8.828, 3.955, 5.55], [6.67, 3.954, 8.9], [2.35, 8.626, 5.619], [1.227, 9.735, 5.954], [0.498, 7.743, 12.383], [9.714, 5.34, 12.372], [7.623, 1.512, 6.06], [4.556, 8.378, 9.888], [9.323, 7.994, 6.273], [3.362, 4.428, 9.079], [2.025, 3.406, 5.239], [4.542, 7.228, 8.784], [2.175, 1.933, 7.29], [3.069, 0.305, 10.899], [8.414, 1.147, 10.554], [0.786, 1.77, 9.487], [2.564, 1.765, 11.416], [5.944, 7.46, 7.966], [6.15, 8.318, 6.586], [4.607, 10.457, 11.306], [9.587, 6.943, 12.215], [10.049, 7.984, 9.418], [2.927, 0.321, 9.282], [8.635, 5.38, 7.701], [1.447, 2.0, 5.832], [6.949, 9.534, 10.256], [6.124, 2.299, 10.814], [6.102, 0.96, 14.161], [9.44, 3.972, 11.594], [1.464, 2.711, 10.659], [1.71, 0.561, 5.111], [4.24, 3.107, 9.286], [2.614, 9.31, 18.95], [3.375, 7.465, 6.07], [9.518, 6.581, 5.491], [7.436, 1.869, 11.64], [7.717, 8.217, 6.166], [4.23, 5.771, 9.44], [3.365, 7.484, 7.695], [2.111, 4.739, 6.215], [1.658, 8.097, 11.324], [8.258, 4.146, 8.676], [6.875, 0.624, 7.226], [3.033, 4.495, 7.51], [9.944, 7.774, 7.78], [6.942, 0.863, 12.781], [0.297, 3.104, 11.677], [5.924, 9.937, 6.678], [8.842, 2.826, 7.925], [9.648, 9.508, 9.8], [4.935, 7.755, 5.614], [0.576, 4.932, 6.713], [10.242, 9.147, 5.585], [1.114, 7.78, 9.822], [8.265, 10.303, 9.681], [5.766, 2.692, 9.305], [5.98, 1.523, 8.218], [9.185, 7.175, 10.603], [5.528, 9.182, 10.901], [9.042, 4.297, 10.063], [8.8, 7.367, 13.582], [1.67, 0.915, 8.442], [10.326, 1.927, 5.955], [8.086, 10.448, 8.071], [2.073, 4.098, 10.023], [2.887, 7.074, 11.664], [4.034, 1.552, 21.255], [0.457, 3.858, 20.607], [0.468, 5.147, 24.906], [9.276, 2.685, 20.683], [7.473, 6.592, 23.376], [0.597, 9.284, 21.016], [9.376, 1.326, 19.216], [3.906, 10.815, 19.502], [6.84, 1.91, 15.198], [6.847, 4.318, 20.405], [5.716, 2.757, 22.9], [6.249, 2.285, 17.054], [0.461, 2.704, 24.844], [9.41, 5.218, 16.052], [2.216, 4.0, 24.483], [7.934, 9.621, 21.036], [5.718, 4.007, 24.487], [0.11, 1.339, 21.291], [3.971, 10.398, 24.903], [0.451, 5.622, 19.616], [9.214, 7.999, 22.885], [2.303, 8.185, 20.77], [7.54, 1.737, 21.263], [7.499, 0.835, 17.497], [3.311, 2.588, 15.464], [5.803, 2.683, 20.759], [5.721, 10.726, 23.09], [7.473, 10.404, 24.901], [2.459, 3.043, 20.667], [2.221, 5.471, 23.091], [0.424, 7.792, 16.237], [6.031, 8.976, 20.936], [9.217, 10.726, 23.079], [5.626, 9.829, 19.247], [2.215, 2.75, 22.895], [5.407, 2.016, 18.94], [3.971, 1.341, 23.381], [9.22, 9.253, 24.469], [0.468, 1.338, 23.368], [9.209, 2.753, 22.889], [2.557, 6.297, 17.043], [8.558, 9.133, 16.163], [1.377, 7.291, 19.006], [7.469, 2.711, 24.852], [3.971, 6.589, 23.379], [6.637, 7.153, 20.593], [2.222, 9.252, 24.473], [5.731, 8.005, 22.894], [2.224, 7.998, 22.89], [2.222, 10.722, 23.082], [3.965, 5.15, 24.911], [4.537, 5.749, 18.458], [3.85, 6.767, 21.197], [0.47, 7.956, 24.838], [4.199, 4.062, 20.798], [9.128, 7.283, 15.562], [5.344, 5.704, 20.28], [7.48, 7.961, 24.851], [5.72, 5.477, 23.097], [2.451, 1.77, 19.285], [7.468, 1.345, 23.374], [0.47, 6.584, 23.372], [3.99, 10.044, 15.11], [3.963, 2.707, 24.856], [3.905, 9.467, 21.106], [3.976, 7.957, 24.849], [7.47, 5.155, 24.908], [9.219, 5.471, 23.087], [0.683, 6.577, 21.262], [5.726, 9.254, 24.479], [9.216, 4.001, 24.479], [0.471, 10.398, 24.894], [2.259, 4.74, 19.011], [4.274, 7.202, 12.904], [8.229, 3.128, 12.258], [8.427, 5.184, 17.246], [3.389, 8.813, 16.534], [3.237, 5.195, 17.838], [9.609, 10.18, 20.464], [7.449, 4.005, 17.293], [1.02, 0.99, 16.134], [1.541, 2.349, 16.579], [5.9, 9.946, 14.752], [5.141, 3.883, 14.988], [-0.482, 1.097, 15.807], [3.577, 3.965, 17.032], [5.741, 8.132, 12.143], [9.249, 5.146, 18.591], [3.536, 8.65, 13.746], [9.53, 9.328, 18.739], [4.292, 4.811, 14.143], [1.869, 8.251, 17.391], [0.973, 10.309, 17.14], [7.774, 6.576, 17.064], [4.763, 5.182, 12.71], [4.465, 1.353, 14.011], [9.086, 10.476, 17.271], [2.076, 0.669, 15.008], [4.189, 6.281, 14.693], [4.442, 1.297, 16.566]]}, "run_times": ["melt and quench of 2 cells with the learned potential PET-MAD, 64 runs (172 atoms): 2,159 to 6,848 s each on 4 vCPUs (AMD EPYC, Intel Xeon).", "r²SCAN relaxation, 127 runs (172 atoms): 137 to 785 s each on 16 vCPUs (AMD EPYC, Intel Xeon).", "HSE06 single point, 4 runs (172 atoms): 536 to 922 s each on 16 vCPUs (AMD EPYC, Intel Xeon)."]}